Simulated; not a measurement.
{"formula": "Ti4Nb4Mo3", "space_group": "C2/m", "property": "relaxed structure and formation energy", "method": {"name": "r²SCAN", "program": "dft", "known_error": "On alloys and other crystals with few anions or none in our tests, it missed measured formation enthalpies by 0.05 eV per atom and volumes by 1.5% on average. Its competing phases and elements may have used any of our builds. Put on one zero, their energies agreed within 0.13 meV per atom in nine of ten, but about one magnetic run in fifty ended in another state."}, "notes": ["A learned potential took the relaxation's first steps, and DFT finished it. No distortion of lower symmetry was looked for, except any that an order of spins or orbitals brings, so the crystal may be unstable against one.", "The hull is built from a list of measured and predicted phases of these elements, in the same method. Most of those were relaxed by a learned potential and then loosely by DFT, which in a few left the potential's cell as it was.", "In our tests the cohesive energies of 22 transition metals missed by 0.4 eV per atom on average, and a compound carries its elements' errors in proportion.", "The states at the Fermi level are averaged over about 0.1 eV.", "A label such as Ti1 counts that element's sites, in the structure's order.", "The formation energy is relative to ω-Ti (lower in r²SCAN than its usual form), bcc Nb and bcc Mo.", "Our list of phases has no other structure of this formula, so none was compared."], "values": {"formation_energy_eV_per_atom": -0.04, "energy_above_hull_meV_per_atom": 39, "cohesive_energy_eV_per_atom": 5.62, "band_gap_eV": 0.0, "states_at_fermi_level_per_eV_per_atom": 1.16, "unenhanced_sommerfeld_coefficient_mJ_per_K2_per_mol_of_atoms": 2.74, "density_g_per_cm3": 7.61, "volume_Å3_per_atom": 16.89, "magnetic_order": "none", "dimensions_of_bonding": 3, "is_polar": false, "nearest_neighbours_Å": {"Nb–Mo": 2.68, "Ti–Mo": 2.69}, "neighbours": {"Ti1": "6 Mo (3 at 2.72 to 2.77 and 3 at 3.25 to 3.27 Å), 6 Nb at 2.81 to 3.12 Å and 2 Ti at 2.86 Å", "Ti2": "2 Mo at 2.69 and 3.20 Å, 6 Nb (3 at 2.84, 2 at 3.11 and 1 at 3.51 Å) and 6 Ti (2 at 2.86, 2 at 2.91 and 2 at 3.28 Å)", "Nb1": "4 Mo (2 at 2.73 and 2 at 3.32 Å), 8 Ti (7 at 2.81 to 3.11 and 1 at 3.51 Å) and 2 Nb at 2.86 Å", "Nb2": "6 Mo (3 at 2.68 to 2.77 and 3 at 3.28 to 3.29 Å), 4 Ti (2 at 2.83 and 2 at 3.12 Å) and 4 Nb (3 at 2.86 and 1 at 3.16 Å)", "Mo1": "4 Ti (2 at 2.72 and 2 at 3.27 Å), 8 Nb (4 at 2.77 and 4 at 3.29 Å) and 2 Mo at 2.86 Å", "Mo2": "6 Nb (3 at 2.68 to 2.73 and 3 at 3.28 to 3.32 Å), 6 Ti (3 at 2.69 to 2.77 and 3 at 3.20 to 3.25 Å) and 2 Mo at 2.86 Å"}, "lowest_mixture_of_other_formulas": [{"formula": "Nb3Mo2", "space_group": "I4/mmm", "share_of_atoms": 0.606, "formation_energy_eV_per_atom": -0.117, "structure_is_from": "Alexandria"}, {"formula": "Ti", "share_of_atoms": 0.303}, {"formula": "Ti2Mo", "space_group": "C2/m", "share_of_atoms": 0.091, "formation_energy_eV_per_atom": -0.087, "structure_is_by_analogy": true}], "energy_above_that_mixture_meV_per_atom": 39}, "structure": {"cell": {"a": 28.674, "b": 4.542, "c": 2.856, "beta": 92.63}, "sites": [["Ti", "4i", 0.0902, 0, 0.7403], ["Ti", "4i", 0.2761, 0, 0.1924], ["Nb", "4i", 0.18, 0, 0.3881], ["Nb", "4i", 0.454, 0, 0.6738], ["Mo", "2a", 0, 0, 0], ["Mo", "4i", 0.3646, 0, 0.9145]], "relaxed_in": "r²SCAN", "before_relaxation": {"source": "a calculated one from the Alexandria database", "space_group": "C2/m", "cell": {"a": 28.751, "b": 4.572, "c": 2.849, "beta": 92.42}, "sites": [["Ti", "4i", 0.0904, 0, 0.7383], ["Ti", "4i", 0.2754, 0, 0.2021], ["Nb", "4i", 0.1801, 0, 0.3888], ["Nb", "4i", 0.4538, 0, 0.6703], ["Mo", "2a", 0, 0, 0], ["Mo", "4i", 0.3643, 0, 0.9178]]}}, "notes_on_the_results": {"notes": ["No lower state came from starting with parallel or opposed spins."]}, "run_times": {"relaxation_and_ground_state": ["The learned potential PET-MAD, first guess at the structure, which DFT may not use (11 atoms): 11 s on 4 vCPUs (Intel Xeon).", "r²SCAN single point, 5 runs (11 atoms): from 14 s (180 k-points, light settings) to 26 s (50 k-points, spin-polarised) on 4 vCPUs (AMD EPYC), summing to 87 s.", "r²SCAN single point, 18 runs: from 10 s (11 atoms, 180 k-points, spin-polarised, light settings) to 42 s (22 atoms, 120 k-points, spin-polarised, light settings) on 16 vCPUs (AMD EPYC), summing to 5.1 min.", "r²SCAN relaxation, 2 runs (11 atoms): 15 s (200 k-points, 7 steps) and 29 s (480 k-points, 6 steps) on 16 vCPUs (AMD EPYC).", "r²SCAN single point with band energies (11 atoms, 240 k-points, bands at 314 k-points): 18 s on 16 vCPUs (AMD EPYC).", "Together these used 1.7 vCPU-hours."]}}